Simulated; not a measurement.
{"subject": "Diffusion of one Ir adatom on Mo(211)", "series": ["Adatoms on Mo(211), in which the adatom changes", "Ir adatoms on metals' bcc (211) faces, in which the substrate's metal changes"], "substrate": "The cell has Mo₈₄ and one adatom, in 10.89 × 13.34 Å at 90°, and is 23.2 Å high. It was cut from the bcc crystal (a = 3.143 Å in r²SCAN+rVV10), with close-packed rows along x, and its lowest 36 atoms are held. The clean slab was relaxed in each semilocal method, also from one random shake, which found nothing lower by over 0.02 eV. No other reconstruction was tried, whatever the real face does.", "method": {"r²SCAN+rVV10": "Plane-wave PAW in the DFT code, with a cutoff of 570 eV (the middle of a smooth one), 3 × 3 k-points centred on Γ, Gaussian smearing of 0.15 eV extrapolated to zero, and a dipole correction. Spin is collinear, with a free moment. Each site and saddle is converged to 0.03 eV/Å on DFT's own forces, and each saddle's DFT curvature along its path is negative or nearly zero, unless a doubt says otherwise. Forces had an SCF tolerance of 1e-6 eV an atom, which is looser than the default. Each energy had the default, and the program's search for lower electronic states. In a magnetic slab that search keeps the order of the slab's moments.", "PBEsol": "Converged in the same way at its own lattice constant (-0.4%), with a cutoff of 420 eV. Its points began at r²SCAN+rVV10's, and it had no search of its own for other sites or paths.", "RPBE": "Converged in the same way at its own lattice constant (+1.0%), with a cutoff of 420 eV. Its points began at r²SCAN+rVV10's, and it had no search of its own for other sites or paths.", "search": "The learned potential PET-MAD-S v1.6.0 and then PET-OMAD-S v1.0.0, corrected to this case's 28 r²SCAN+rVV10 points, proposed the structures. From 9 unlike places it found 1 site and traced 2 paths between sites, and 1 exchange with one surface atom, of which DFT followed the lowest if it came within about 0.6 eV of the hops. Every energy here is DFT's, but which sites a saddle joins, and the stability of each point in other directions, rest on that corrected potential.", "left_out": "The energies have no zero-point or thermal part, and no spin–orbit coupling. The cell is neutral, and the surface has no defects but those named."}, "known_errors": ["Against 87 measured barriers on flat faces, mostly of metals, r²SCAN+rVV10's median error is 26% (0.08 eV), more often too high than too low, which misses our mark of 20%. Between cases that share an adatom or a substrate and differ by over 0.1 eV, it has the right order in 169 of 186 pairs, with a mean error of 47% of the mean difference. The measurements have errors too, and those of different laboratories sometimes differ severalfold. On the 67 that all three have, the median errors are 25% in r²SCAN+rVV10, 26% in PBEsol and 19% in RPBE.", "Against 26 measured adsorption energies of metal atoms, nearly all on metals, r²SCAN+rVV10's median error is 26% (0.53 eV; always guessing the measured median gives 15%), and it binds too strongly in 21. That misses our mark of 10%.", "A harder search from other starts, begun on another potential, was made for 24 random cases of this sort. It changed none of 31 barriers by over 0.03 eV, and 2 more had a value in only one of the searches. Rearranged structures are only met by chance, and it met one over 0.1 eV below the usual search's lowest in 1 of those cases. In one its lowest site was 1.6 eV (20%) higher.", "In 15 random cases on flat metals, two more layers with a finer k-mesh and more vacuum changed barriers by a mean of 0.01 eV (2% of their mean size) and at most 0.03 eV, and adsorption energies by a mean of 0.04 eV (1% or less of their mean size) and at most 0.14 eV. In 1 case the larger cell gave no barrier. In one more the two cells' lowest sites were unlike structures, 2.8 eV apart.", "In 11 random cases on flat metals, a wider cell changed barriers by a mean of 0.01 eV (3% of their mean size) and at most 0.07 eV, and adsorption energies by a mean of 0.04 eV (1% of their mean size) and at most 0.11 eV. In one more the two cells' lowest sites were unlike structures, 1.1 eV apart."], "meanings": "An adsorption energy is from the clean slab and the free atom, and is negative where the atom binds. A barrier for hopping is the highest saddle on the lowest route that was found from the adatom's lowest site to a copy of it, less that site's energy. A structure counts as rearranged, and not as a site, if an atom of the slab has left its place, or if the adatom lies over 2 Å below where it would touch the slab from above (by covalent radii). In an exchange the adatom takes a surface atom's place, and that atom becomes the adatom. Its barrier also counts from the lowest site.", "doubts": ["Some of these results are doubtful; see the notes after them."], "energies_eV": {"barrier for hopping, in the easiest direction": {"r²SCAN+rVV10": 0.631, "PBEsol": 0.592, "RPBE": 0.524}, "barrier for hopping, in any other direction": {"r²SCAN+rVV10": 1.72, "PBEsol": 1.777, "RPBE": 1.395}, "barrier for exchange with a surface atom": {"r²SCAN+rVV10": 1.394, "PBEsol": 1.349, "RPBE": 1.254}, "adsorption energy": {"r²SCAN+rVV10": -7.609, "PBEsol": -8.399, "RPBE": -6.79}}, "agreement_between_methods": ["The barrier for hopping spans 0.107 eV among these 3 methods, or 18% of their mean size.", "The adsorption energy spans 1.609 eV among these 3 methods, or 21% of their mean size.", "Of the easiest hop and exchange, the easiest hop is lower in r²SCAN+rVV10, PBEsol and RPBE.", "They agree on the sign of each energy that more than one of them gives."], "rates_per_second": {"about": "At 25, 100, 250 and 400 °C, for crossing one copy of that saddle from the site that its barrier counts from, by transition-state theory with no tunnelling or recrossing. Every method takes r²SCAN+rVV10's prefactors, which treat the adatom alone, on a held slab, as a quantum harmonic oscillator. The prefactors haven't been checked against measurements, and an error of 0.1 eV in a barrier changes a rate 49-fold at 25 °C and 5.6-fold at 400 °C.", "hopping, in the easiest direction": {"prefactor": "1.7e12, 1.7e12, 1.7e12, 1.7e12 (from vibrations of 1.8, 2.2 and 4.1 THz at the site, and 2.2 and 4.2 THz across the saddle)", "r²SCAN+rVV10": "3.8e1, 5.2e3, 1.5e6, 3.3e7", "PBEsol": "1.7e2, 1.8e4, 3.5e6, 6.4e7", "RPBE": "2.4e3, 1.5e5, 1.6e7, 2.1e8", "fastest_over_slowest": "64, 28, 11, 6.3"}, "hopping, in any other direction": {"prefactor": "1.2e12, 1.2e12, 1.2e12, 1.2e12 (from vibrations of 1.8, 2.2 and 4.1 THz at the site, and 2.7 and 5.2 THz across the saddle)", "r²SCAN+rVV10": "9.8e-18, 6.9e-12, 3.2e-5, 1.6e-1", "PBEsol": "1.1e-18, 1.2e-12, 8.9e-6, 5.8e-2", "RPBE": "3.1e-12, 1.7e-7, 4.3e-2, 4.2e1", "fastest_over_slowest": "2.9e6, 1.4e5, 4.8e3, 7.2e2"}, "exchange with a surface atom": {"prefactor": "1.7e12, 1.7e12, 1.7e12, 1.7e12 (assumed to be that for hopping in the easiest direction, so these rates may be tenfold off or more)", "r²SCAN+rVV10": "4.8e-12, 2.6e-7, 6.5e-2, 6.4e1", "PBEsol": "2.8e-11, 1.1e-6, 1.8e-1, 1.4e2", "RPBE": "1.1e-9, 2.0e-5, 1.5e0, 7.1e2", "fastest_over_slowest": "2.3e2, 78, 22, 11"}}, "routes_in_r²SCAN+rVV10": {"barrier for hopping, in the easiest direction": "The route runs along the close-packed rows. On the corrected potential the route has 1 move, of 2.7 Å, and advances by (-2.7, 0.0) Å.", "barrier for hopping, in any other direction": "The route runs across the close-packed rows. On the corrected potential the route has 1 move, of 4.5 Å, and advances by (0.0, -4.5) Å.", "barrier for exchange with a surface atom": "On the corrected potential the Mo atom that is pushed out ends 4.5 Å from where the adatom was, across the close-packed rows."}, "sites_and_saddles_in_r²SCAN+rVV10": {"lowest site": {"nearest_neighbours_A": "1 Mo at 2.45, 2 Mo at 2.61, 1 Mo at 2.74", "height_over_the_clean_slab's_outermost_atom_A": 1.07, "most_displaced_atom_of_the_slab": "Mo, by 0.08 Å", "adatom's_Bader_charge_e": -1.03, "adatom's_Hirshfeld_moment_muB": 0.01, "cell's_moment_muB": 0.25, "change_in_the_work_function_eV": 0.08, "atoms_around_the_adatom_A": "Ir 0.00 0.00 0.00; Mo 1.06 0.00 -2.21; Mo -0.82 2.25 -1.02; Mo -0.82 -2.25 -1.02; Mo -1.74 0.00 -2.12; Mo 1.93 2.17 -1.05; Mo 1.93 -2.18 -1.05; Mo 0.04 2.22 -3.43; Mo 0.04 -2.22 -3.43"}, "saddle of the hop in the easiest direction": {"energy_over_the_lowest_site_eV": 0.631, "nearest_neighbours_A": "1 Mo at 2.48, 2 Mo at 2.55", "height_over_the_clean_slab's_outermost_atom_A": 1.22, "most_displaced_atom_of_the_slab": "Mo, by 0.13 Å", "adatom's_Bader_charge_e": -0.93, "adatom's_Hirshfeld_moment_muB": 0.03, "cell's_moment_muB": 0.15, "change_in_the_work_function_eV": 0.09, "adatom's_rough_share_of_the_motion_along_the_path": 0.92, "atoms_around_the_adatom_A": "Ir 0.00 0.00 0.00; Mo -0.47 0.00 -2.43; Mo 0.53 -2.19 -1.20; Mo 0.53 2.19 -1.20; Mo 2.31 0.00 -2.28; Mo -2.17 -2.17 -1.19; Mo -2.17 2.17 -1.19; Mo -3.16 0.00 -2.31; Mo 3.21 -2.23 -1.20; Mo 3.21 2.23 -1.20"}, "saddle of the hop in another direction": {"energy_over_the_lowest_site_eV": 1.72, "nearest_neighbours_A": "1 Mo at 2.35, 1 Mo at 2.37", "height_over_the_clean_slab's_outermost_atom_A": 1.94, "most_displaced_atom_of_the_slab": "Mo, by 0.11 Å", "adatom's_Bader_charge_e": -0.77, "adatom's_Hirshfeld_moment_muB": 0.01, "cell's_moment_muB": 0.08, "change_in_the_work_function_eV": 0.06, "adatom's_rough_share_of_the_motion_along_the_path": 0.95, "atoms_around_the_adatom_A": "Ir 0.00 0.00 0.00; Mo 1.41 0.00 -1.89; Mo -1.47 0.00 -1.85; Mo 0.36 -2.21 -3.03; Mo 0.36 2.21 -3.03; Mo -0.56 0.00 -4.30"}, "saddle of the exchange": {"energy_over_the_lowest_site_eV": 1.394, "nearest_neighbours_A": "2 Mo at 2.47, 1 Mo at 2.54, 1 Mo at 2.82", "height_over_the_clean_slab's_outermost_atom_A": 0.75, "most_displaced_atom_of_the_slab": "Mo, by 1.25 Å, with its neighbours 1 Mo at 2.37, 1 Ir at 2.47, 1 Mo at 2.58 Å", "adatom's_Bader_charge_e": -1.03, "adatom's_Hirshfeld_moment_muB": 0.16, "cell's_moment_muB": 0.68, "change_in_the_work_function_eV": 0.06, "adatom's_rough_share_of_the_motion_along_the_path": 0.37, "atoms_around_the_adatom_A": "Ir 0.00 0.00 0.00; Mo -1.38 0.88 -1.85; Mo -0.21 -2.46 -0.19; Mo 1.47 0.89 -1.87; Mo 2.41 -1.28 -0.74; Mo -0.35 3.06 -0.73; Mo -2.92 -1.34 -0.78; Mo 0.45 -1.37 -3.06; Mo 2.35 3.08 -0.74; Mo -2.24 -1.34 -3.13"}, "end of the exchange": {"nearest_neighbours_A": "1 Mo at 2.52, 1 Mo at 2.61, 1 Mo at 2.62, 1 Mo at 2.71, 1 Mo at 2.76, 1 Mo at 2.77, 1 Mo at 2.93, 1 Mo at 2.95", "height_over_the_clean_slab's_outermost_atom_A": -0.09, "most_displaced_atom_of_the_slab": "Mo, by 2.53 Å, with its neighbours 1 Mo at 2.46, 1 Mo at 2.49, 1 Mo at 2.58, 1 Ir at 2.61 Å", "place": "in the place of the atom that it pushed out", "adatom's_Bader_charge_e": -1.31, "adatom's_Hirshfeld_moment_muB": 0.02, "cell's_moment_muB": 0.3, "change_in_the_work_function_eV": -0.03, "atoms_around_the_adatom_A": "Ir 0.00 0.00 0.00; Mo 0.84 -0.05 -2.38; Mo 0.48 -2.31 1.13; Mo -0.98 2.23 -0.95; Mo -1.05 -2.31 -0.95; Mo -2.75 -0.04 0.10; Mo 2.76 -0.08 0.11; Mo 1.74 2.13 -0.99; Mo -1.90 -0.04 -2.25; Mo 1.75 -2.28 -0.98; Mo -0.08 2.16 -3.57"}}, "clean_surface": {"work_function_eV": {"r²SCAN+rVV10": 4.17, "PBEsol": 4.17, "RPBE": 3.91}, "top_layer's_d_band_centre_from_the_Fermi_level_eV": {"r²SCAN+rVV10": {"Mo": -0.21}}, "largest_Hirshfeld_moment_of_an_atom_muB": {"r²SCAN+rVV10": 0.22, "PBEsol": 0.0, "RPBE": 0.0}}, "free_atom": {"moment_muB": {"r²SCAN+rVV10": 3.0, "PBEsol": 3.0, "RPBE": 3.0}}, "notes_on_the_results": {"doubts": ["For the lowest site, saddle of the hop in the easiest direction and end of the exchange, the program warned in r²SCAN+rVV10 that it couldn't confirm the electronic state as the lowest.", "The clean slab is magnetic in r²SCAN+rVV10 (up to 0.22 μB on an atom), but not in PBEsol and RPBE. That magnetism may be an error of the functional, which its values then carry."]}, "run_times": ["r²SCAN+rVV10 relaxation of a bulk metal in the DFT code (1 atoms): 9 s on 8 vCPUs (AMD EPYC).", "r²SCAN+rVV10 relaxation of a clean slab (84 atoms): 2,131 s on 16 vCPUs (AMD EPYC).", "search for sites and paths on the learned potential PET-MAD-S v1.6.0 (85 atoms): 259 s on 8 vCPUs (AMD EPYC).", "r²SCAN+rVV10 single points that steer the search in the DFT code, 5 runs (85 atoms): 36 to 138 s each on one H100.", "r²SCAN+rVV10 single points that steer the search in the DFT code (85 atoms): 1,813 s on 16 vCPUs (AMD EPYC).", "search for sites and paths on the learned potential PET-OMAD-S v1.0.0, corrected to the DFT points so far, 4 runs (85 atoms): 156 to 519 s each on 8 vCPUs (AMD EPYC).", "r²SCAN+rVV10 points that settle a minimum, and its search for lower states, in the DFT code, 2 runs (85 atoms): 184 to 194 s each on one H100.", "r²SCAN+rVV10 points that settle a saddle, and its search for lower states, in the DFT code, 3 runs (85 atoms): 155 to 223 s each on one H100.", "r²SCAN+rVV10 single point of a clean slab, with the search for lower states, in the DFT code (84 atoms): 154 s on one H100.", "r²SCAN+rVV10 states of a free atom in the DFT code (1 atoms): 242 s on 8 vCPUs (AMD EPYC).", "r²SCAN+rVV10 single points for the adatom's vibrations in the DFT code, 3 runs (85 atoms): 88 to 96 s each on one H100.", "PBEsol relaxation of a bulk metal in the DFT code (1 atoms): 7 s on 8 vCPUs (AMD EPYC).", "PBEsol relaxation of a clean slab, 2 runs (84 atoms): 53 to 301 s each on 16 vCPUs (AMD EPYC).", "PBEsol single point of a clean slab, with the search for lower states, in the DFT code (84 atoms): 290 s on 16 vCPUs (AMD EPYC).", "PBEsol states of a free atom in the DFT code (1 atoms): 30 s on 8 vCPUs (AMD EPYC).", "PBEsol points that settle a minimum, and its search for lower states, in the DFT code (85 atoms): 41 s on one H100.", "PBEsol points that settle a saddle, and its search for lower states, in the DFT code, 3 runs (85 atoms): 44 to 61 s each on one H100.", "RPBE relaxation of a bulk metal in the DFT code (1 atoms): 7 s on 8 vCPUs (AMD EPYC).", "RPBE relaxation of a clean slab, 2 runs (84 atoms): 43 to 375 s each on 16 vCPUs (AMD EPYC).", "RPBE single point of a clean slab, with the search for lower states, in the DFT code (84 atoms): 322 s on 16 vCPUs (AMD EPYC).", "RPBE states of a free atom in the DFT code (1 atoms): 49 s on 8 vCPUs (AMD EPYC).", "RPBE points that settle a minimum, and its search for lower states, in the DFT code (85 atoms): 46 s on one H100.", "RPBE points that settle a saddle, and its search for lower states, in the DFT code, 3 runs (85 atoms): 51 to 72 s each on one H100."]}